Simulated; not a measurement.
{"formula": "MgPuF6", "space_group": "C2/m", "property": "orbital make-up of the electronic states", "method": {"name": "r²SCAN+U (U = 1 eV on Pu), with Löwdin's projections of the states", "program": "dft", "known_error": "We haven't tested it with a U on an f shell, and without a U another choice of orbitals often changes a share by 10 to 60% of itself, and typically moves a centre by 0.1 eV, or by 0.3 for an early metal's d and 0.7 for a metal's p."}, "notes": ["The DFT code projects the states on free atoms' orbitals, made orthogonal by Löwdin's method, and our own script averages over energy, so counts and shares are approximate.", "A shell's centre is the mean energy of the middle 80% of its filled states, over all its element's atoms, and its marks are the means around their 10% and 90% points. Its count includes its share of the bonds, so a formally empty shell has one too.", "What a shell has below the lowest energy that is counted, as in the 2s bands of N, O and F, is left out, so its count can be short.", "Energies are from the valence-band top, and states are counted down to −12 eV. A shell may have gaps between its marks, so its centre is a mean and needn't be a level. Weight in a distant band can pull a mark far out, and the centre too.", "The U lowers the filled states of the shell that it acts on and raises the empty ones, so these figures depend on its size.", "In reality the 5f states of Pu are much changed by spin–orbit coupling and by correlation, which are left out, so their figures are only a rough guide.", "The shares of the highest filled and the lowest empty state are means over any states that are degenerate with them. Those within 0.3 eV can differ, since a flatter band nearby can outweigh that state.", "The rest of the states lies in shells that aren't named, such as most elements' outer s, or in no orbital, as between the atoms. Most metals' empty p shells aren't projected on, so their neighbours' counts and shares take in part of that weight.", "The d shell of Pu is wide enough to take in part of the neighbours' states, so its weight in the filled states can be too high.", "The remaining notes are on the crystal's structure and ground state.", "r²SCAN+U can choose the wrong magnetic order, or give one to a crystal that really has none."], "caution": "The crystal's structure or ground state is in some doubt; see the notes after the results.", "structure": {"cell": {"a": 9.706, "b": 5.783, "c": 5.739, "beta": 123.66}, "sites": [["Mg", "2a", 0, 0, 0], ["Pu", "2d", 0, 0.5, 0.5], ["F", "4i", 0.2359, 0, 0.3175], ["F", "8j", 0.0463, 0.2418, 0.8082]], "relaxed_in": "r²SCAN+U (U = 1 eV on Pu)", "starting_structure": "a calculated one from the Open Quantum Materials Database"}, "values": {"filled_shells": {"Pu 6d": {"electrons_per_atom": 1.1, "centre_eV": -3.59, "lower_mark_eV": -4.6, "upper_mark_eV": -2.8}, "Pu 5f": {"electrons_per_atom": 4.6, "centre_eV": -1.17, "lower_mark_eV": -3.4, "upper_mark_eV": -0.1}, "F 2p": {"electrons_per_atom": 5.6, "centre_eV": -2.98, "lower_mark_eV": -4.4, "upper_mark_eV": -2.0}}, "shares_within_0.3_eV_of_the_valence_band_top_percent": {"Pu 5f": 77, "F 2p": 21, "the rest": 2}, "shares_within_0.3_eV_of_the_conduction_band_bottom_percent": {"Pu 5f": 93, "F 2p": 5, "the rest": 2}, "shares_of_the_highest_filled_state_percent": {"Pu 5f": 76, "F 2p": 22, "the rest": 2}, "shares_of_the_lowest_empty_state_percent": {"Pu 5f": 94, "F 2p": 4, "the rest": 2}, "other_spins_edge_below_the_valence_band_top_eV": 1.85, "other_spins_edge_above_the_conduction_band_bottom_eV": 0.98, "top_and_bottom_have_opposite_spins": false}, "ground_state": {"method": "r²SCAN+U", "program": "dft", "energy_above_hull_meV_per_atom": 59, "magnetic_order": "ferromagnetic", "kind_of_order_is_decided_in_this_method": false}, "notes_on_the_results": {"notes": ["The remaining notes are on the crystal's structure and ground state.", "The crystal's relaxation moved far from the starting structure.", "The crystal's relaxation began in space group Fm-3m with 8 atoms in the primitive cell, and didn't keep that symmetry.", "The ground state's moments on plutonium are the spins alone, without the orbital moments that spin–orbit coupling brings. The real moments on plutonium, and their order, may be quite different, or they may vanish.", "The magnetic order is undecided, since the lowest states are too close to rank with confidence.", "The electrons with a U may settle in several states, and this is the lowest that a search found in this cell. An order of f orbitals can distort a crystal far more here than it really does."]}, "run_times": {"this_property": ["r²SCAN+U single point with density of states (8 atoms, 6×6×6 k-mesh, 12×12×12 k-mesh for the density of states, spin-polarised): 51 s on 16 vCPUs (Intel Xeon)."]}}